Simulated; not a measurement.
{"formula": "La2(C3H2O6)3·6H2O", "space_group": "R32", "property": "band gap", "method": {"name": "HSE06, without phonons or spin–orbit coupling, but for the values that name the coupling", "program": "dft"}, "notes": ["HSE06's band edges were sought on its k-mesh, at points where the ground state's bands lie at or near their edges, and where its own levels pointed to a narrower gap. So a place that symmetry doesn't fix is usually taken from those bands, and is only rough.", "Coordinates of k are in the reciprocal axes of the conventional cell."], "values": {"band_gap_eV": 5.85, "gap_type": "direct", "valence_top_at": "near k = (0, 0, 1.21)", "conduction_bottom_at": "near k = (0, 0, 1.21)", "least_direct_gap_eV": 5.85, "band_gap_with_spin_orbit_eV": 5.85}, "structure": {"cell": {"a": 9.725, "c": 21.002}, "sites": [["La", "6c", 0, 0, 0.2282], ["H", "18f", 0.0234, 0.832, 0.647], ["H", "18f", 0.0707, 0.5724, 0.7838], ["H", "18f", 0.0923, 0.8436, 0.8759], ["C", "9d", 0.462, 0, 0], ["C", "18f", 0.0189, 0.3073, 0.3918], ["O", "18f", 0.0084, 0.8259, 0.1439], ["O", "18f", 0.0351, 0.2759, 0.7602], ["O", "18f", 0.0573, 0.4929, 0.2683], ["O", "18f", 0.0589, 0.858, 0.3186]], "relaxed_in": "r²SCAN+rVV10", "starting_structure": "a measured one from the Crystallography Open Database"}, "ground_state": {"method": "r²SCAN+rVV10", "program": "dft", "energy_above_hull_meV_per_atom": 74, "band_gap_eV": 4.5, "magnetic_order": "none"}, "notes_on_the_results": {"notes": ["The conduction bands are as low at the zone-boundary point k = (0.5, 0, 0.5), to within 0.01 eV.", "Spin–orbit coupling doesn't change the gap in r²SCAN on this structure, and so is taken not to change HSE06's."], "on_the_method": {"known_error": "In our tests on crystals other than halides to which it gave 4 to 6 eV, HSE06 missed 14 measured band gaps by 0.4 eV on average, nearly always too narrow, and 28 edges of absorption by as much, either way."}}, "run_times": {"this_property": ["HSE06 single point with band energies (53 atoms, 16 k-points, bands at 3 k-points): 72 s on 16 vCPUs (AMD EPYC).", "r²SCAN single point (53 atoms, 3×3×3 k-mesh): 28 s on 4 vCPUs (AMD EPYC).", "r²SCAN single point (53 atoms, 80 k-points): 18 s on 16 vCPUs (AMD EPYC).", "r²SCAN single point with band energies, 3 runs (53 atoms, 3×3×3 k-mesh): from 15 s (bands at 7 k-points) to 24 s (bands at 31 k-points) on 16 vCPUs (AMD EPYC), summing to 56 s.", "r²SCAN+SOC single point with band energies (53 atoms, 3×3×3 k-mesh, with a search for the band edges over many further k-points): 82 s on 16 vCPUs (AMD EPYC).", "Together these used 63 vCPU-minutes.", "Of these, the runs added for a study of the band edges with spin–orbit coupling (methods run: r²SCAN, r²SCAN+SOC) used 43 vCPU-minutes.", "A calculation may also rest on runs that weren't added for it."]}}